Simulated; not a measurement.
{"formula": "C24H12Br2O6", "space_group": "P-1", "property": "electric field gradients and quadrupole couplings", "method": {"name": "r²SCAN+rVV10", "program": "dft", "known_error": "In our tests on 74 crystals, 83 quadrupole couplings of various elements lay typically 10% from the measured ones, and within 25% four times in five, though small ones can be far off."}, "notes": ["The gradients are for atoms at rest. Vzz is the tensor's principal value of largest size. A coupling is the size of eQVzz/h, for the isotope's tabulated quadrupole moment Q (Stone, IAEA, INDC(NDS)-0833, 2021). A site's number counts its element's sites in the structure's order.", "Our tests had no ²H. Where water or a CH₃, NH₃ or NH₄ group turns, a measured coupling is an average, and can be far smaller.", "The remaining notes are on the crystal's structure and ground state.", "In a crystal of molecules, the gap in r²SCAN+rVV10 was typically 35 to 45% narrower than by G₀W₀ in our tests."], "caution": "Some of these results are doubtful; see the notes after them.", "structure": {"cell": {"a": 6.516, "b": 7.275, "c": 11.81, "alpha": 72.85, "beta": 82.45, "gamma": 65.58}, "sites": [["C", "2i", 0.024, 0.0147, 0.1381], ["C", "2i", 0.1705, 0.2005, 0.4114], ["C", "2i", 0.1501, 0.1489, 0.727], ["C", "2i", 0.1714, 0.8333, 0.8382], ["C", "2i", 0.1477, 0.4851, 0.8746], ["C", "2i", 0.2434, 0.6083, 0.8927], ["C", "2i", 0.2879, 0.9413, 0.7489], ["C", "2i", 0.3537, 0.0522, 0.3758], ["C", "2i", 0.3828, 0.3578, 0.3049], ["C", "2i", 0.4252, 0.4714, 0.9752], ["C", "2i", 0.4226, 0.2769, 0.9984], ["C", "2i", 0.4964, 0.1516, 0.3064], ["H", "2i", 0.0227, 0.1976, 0.4636], ["H", "2i", 0.0069, 0.5173, 0.8225], ["H", "2i", 0.1601, 0.0192, 0.0766], ["H", "2i", 0.1603, 0.2884, 0.6673], ["H", "2i", 0.4178, 0.4951, 0.2643], ["H", "2i", 0.4788, 0.8738, 0.9448], ["O", "2i", 0.0387, 0.8225, 0.2044], ["O", "2i", 0.1868, 0.3891, 0.3682], ["O", "2i", 0.2554, 0.2832, 0.9377], ["Br", "2i", 0.3978, 0.7702, 0.4097]], "relaxed_in": "r²SCAN+rVV10", "starting_structure": "a measured one from the Crystallography Open Database"}, "values": {"sites": {"C1": {"Vzz_1e21_V_per_m2": -3.18, "asymmetry": 0.94}, "C2": {"Vzz_1e21_V_per_m2": 3.26, "asymmetry": 0.74}, "C3": {"Vzz_1e21_V_per_m2": 3.13, "asymmetry": 0.98}, "C4": {"Vzz_1e21_V_per_m2": -1.05, "asymmetry": 0.87}, "C5": {"Vzz_1e21_V_per_m2": 3.17, "asymmetry": 0.99}, "C6": {"Vzz_1e21_V_per_m2": -1.06, "asymmetry": 0.97}, "C7": {"Vzz_1e21_V_per_m2": 1.13, "asymmetry": 0.92}, "C8": {"Vzz_1e21_V_per_m2": 3.0, "asymmetry": 0.55}, "C9": {"Vzz_1e21_V_per_m2": 3.29, "asymmetry": 0.87}, "C10": {"Vzz_1e21_V_per_m2": 1.35, "asymmetry": 0.64}, "C11": {"Vzz_1e21_V_per_m2": 3.23, "asymmetry": 0.81}, "C12": {"Vzz_1e21_V_per_m2": -1.14, "asymmetry": 0.99}, "H1": {"Vzz_1e21_V_per_m2": 2.92, "asymmetry": 0.13, "isotope": "2H", "quadrupole_coupling_size_MHz": 0.202, "highest_NQR_line_MHz": 0.158}, "H2": {"Vzz_1e21_V_per_m2": 2.95, "asymmetry": 0.11, "isotope": "2H", "quadrupole_coupling_size_MHz": 0.204, "highest_NQR_line_MHz": 0.159}, "H3": {"Vzz_1e21_V_per_m2": 2.99, "asymmetry": 0.1, "isotope": "2H", "quadrupole_coupling_size_MHz": 0.207, "highest_NQR_line_MHz": 0.16}, "H4": {"Vzz_1e21_V_per_m2": 2.99, "asymmetry": 0.11, "isotope": "2H", "quadrupole_coupling_size_MHz": 0.207, "highest_NQR_line_MHz": 0.161}, "H5": {"Vzz_1e21_V_per_m2": 2.96, "asymmetry": 0.12, "isotope": "2H", "quadrupole_coupling_size_MHz": 0.204, "highest_NQR_line_MHz": 0.159}, "H6": {"Vzz_1e21_V_per_m2": 2.92, "asymmetry": 0.12, "isotope": "2H", "quadrupole_coupling_size_MHz": 0.202, "highest_NQR_line_MHz": 0.158}, "O1": {"Vzz_1e21_V_per_m2": 13.3, "asymmetry": 0.08, "isotope": "17O", "quadrupole_coupling_size_MHz": 8.24, "highest_NQR_line_MHz": 2.47}, "O2": {"Vzz_1e21_V_per_m2": 13.4, "asymmetry": 0.12, "isotope": "17O", "quadrupole_coupling_size_MHz": 8.29, "highest_NQR_line_MHz": 2.48}, "O3": {"Vzz_1e21_V_per_m2": 13.3, "asymmetry": 0.1, "isotope": "17O", "quadrupole_coupling_size_MHz": 8.24, "highest_NQR_line_MHz": 2.47}, "Br": {"Vzz_1e21_V_per_m2": 78.2, "asymmetry": 0.02, "Vzz_axis": "towards a neighbouring C", "isotope": "79Br", "quadrupole_coupling_size_MHz": 583, "highest_NQR_line_MHz": 292}}}, "ground_state": {"method": "r²SCAN+rVV10", "program": "dft", "energy_above_hull_meV_per_atom": 394, "magnetic_order": "none"}, "notes_on_the_results": {"notes": ["By Löwdin's projections, Br's p orbital along the axis of Vzz holds 1.18 electrons, and the two across it 1.94 each on average. These counts move charge from anions to cations, so they compare only between sites with like neighbours, and to about 0.03 electron. In our tests such counts followed large changes of a gradient, but not always those of about 10%.", "Where the asymmetry is near 1, Vzz's sign and axis say little."]}, "run_times": {"this_property": ["r²SCAN+rVV10 single point with electric field gradients (44 atoms, 90 k-points): 21 s on 16 vCPUs (AMD EPYC).", "r²SCAN+rVV10 single point (44 atoms, 90 k-points): 36 s on 16 vCPUs (AMD EPYC).", "Together these used 15 vCPU-minutes."]}}